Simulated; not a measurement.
{"formula": "LaCo3Si7", "space_group": "R-3c", "property": "Bader charges", "method": {"name": "r²SCAN, with Bader's analysis of the density", "program": "our DFT code", "known_error": "In our tests on over 100 crystals, our DFT code's and VASP's mean charges of an element differed by 0.01 e in the median, and by about 0.3 e at most, in perchlorates, where our DFT code's match a calculation with all the electrons."}, "notes": ["Sites are numbered by element in the order of the structure's list, and are given only where an element's atoms differ by 0.05 e or more.", "A Bader charge is not an oxidation state: in a salt it's usually smaller, and in an alloy it also counts how the atoms share the space.", "Our own script averages the atoms' charges, and gives any maximum of the density on a bond between two like atoms of a non-metal or metalloid to those atoms.", "Electrons between the atoms, as in an electride, count as an atom's unless the density has a maximum there.", "The remaining notes are on the crystal's structure and ground state.", "r²SCAN puts the magnetic metals Cr, Fe and Co too low in energy beside many of their compounds, so one that has been made can seem unstable, most of all where that element is among its competing phases."], "structure": {"cell": {"a": 7.424, "c": 19.242}, "sites": [["La", "6b", 0, 0, 0], ["Co", "18e", 0.3165, 0, 0.25], ["Si", "6a", 0, 0, 0.25], ["Si", "36f", 0.0095, 0.2052, 0.138]], "relaxed_in": "r²SCAN", "starting_structure": "a guess, made by putting other elements into a known structure and scaling its cell"}, "values": {"mean_charges_e": {"La": 1.41, "Co": -0.58, "Si": 0.05}, "charges_of_unlike_sites_e": {"Si1": 0.29, "Si2": 0.01}, "mean_basin_volumes_Å3": {"La": 17.6, "Co": 12.8, "Si": 13.9}}, "ground_state": {"method": "r²SCAN", "program": "our DFT code", "energy_above_hull_meV_per_atom": 133, "magnetic_order": "none"}, "run_times": {"this_property": ["Our DFT code, r²SCAN single point with Bader charges (22 atoms, 7×7×7 k-mesh): 35 s on 16 vCPUs (AMD EPYC)."]}}